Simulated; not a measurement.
{"formula": "Sr4HgTl3", "space_group": "I4/mmm", "property": "relaxed structure and formation energy", "method": {"name": "r²SCAN", "program": "our DFT code", "known_error": "On alloys and other crystals with few anions or none in our tests, it missed measured formation enthalpies by 0.05 eV per atom and volumes by 1.5% on average. Its competing phases and elements may have used any of our builds. Put on one zero, their energies agreed within 0.13 meV per atom in nine of ten, but about one magnetic run in fifty ended in another state."}, "notes": ["A learned potential took the relaxation's first steps, and DFT finished it. No distortion of lower symmetry was looked for, except any that an order of spins or orbitals brings, so the crystal may be unstable against one.", "The values with spin–orbit coupling rest on a further run, with no atom moved. All the others leave it out. In our tests on six compounds, our DFT code and VASP differed by 0.01 eV per atom on average in the coupling's effect on the formation energy.", "The hull is built from a list of measured and predicted phases of these elements, in the same method. Most of those were relaxed by a learned potential and then loosely by DFT, which in a few left the potential's cell as it was.", "Without spin–orbit coupling, which lowers free atoms of Tl, Pb, Bi and Po, the cohesive energy is too high.", "The states at the Fermi level are averaged over about 0.1 eV.", "A label such as Tl1 counts that element's sites, in the structure's order.", "Our list of phases has no other structure of this formula, so none was compared."], "structure": {"cell": {"a": 5.745, "c": 16.037}, "sites": [["Sr", "8g", 0, 0.5, 0.1224], ["Hg", "2a", 0, 0, 0], ["Tl", "2b", 0, 0, 0.5], ["Tl", "4e", 0, 0, 0.2513]], "relaxed_in": "r²SCAN", "before_relaxation": {"source": "a calculated one from the Alexandria database", "space_group": "I4/mmm", "cell": {"a": 5.756, "c": 16.322}, "sites": [["Sr", "8g", 0, 0.5, 0.1232], ["Hg", "2a", 0, 0, 0], ["Tl", "2b", 0, 0, 0.5], ["Tl", "4e", 0, 0, 0.251]]}}, "values": {"formation_energy_eV_per_atom": -0.536, "energy_above_hull_meV_per_atom": 0, "cohesive_energy_eV_per_atom": 2.27, "band_gap_eV": 0.0, "states_at_fermi_level_per_eV_per_atom": 0.58, "unenhanced_sommerfeld_coefficient_mJ_per_K2_per_mol_of_atoms": 1.37, "density_g_per_cm3": 7.3, "volume_Å3_per_atom": 33.09, "magnetic_order": "none", "formation_energy_with_spin_orbit_eV_per_atom": -0.59, "band_gap_with_spin_orbit_eV": 0.0, "states_at_fermi_level_with_spin_orbit_per_eV_per_atom": 0.67, "dimensions_of_bonding": 3, "is_polar": false, "nearest_neighbours_Å": {"Sr–Hg": 3.48, "Sr–Tl": 3.48}, "neighbours": {"Sr": "2 Hg at 3.48 Å, 6 Tl (2 at 3.48, 2 at 3.51 and 2 at 3.54 Å) and 6 Sr (1 at 3.93, 4 at 4.06 and 1 at 4.09 Å)", "Hg": "8 Sr at 3.48 Å [cube]", "Tl1": "8 Sr at 3.48 Å", "Tl2": "8 Sr (4 at 3.51 and 4 at 3.54 Å)"}, "shortest_distances_of_other_pairs_Å": {"Tl–Tl": 3.99}, "lowest_mixture_of_other_formulas": [{"formula": "Sr3HgTl2", "space_group": "P-3m1", "share_of_atoms": 0.75, "formation_energy_eV_per_atom": -0.541, "structure_is_by_analogy": true}, {"formula": "SrTl", "space_group": "Pm-3m", "share_of_atoms": 0.25, "formation_energy_eV_per_atom": -0.518, "structure_is_from": "the Materials Project"}], "energy_above_that_mixture_meV_per_atom": -1}, "notes_on_the_results": {"notes": ["The formation energy is relative to fcc Sr (ferromagnetic in r²SCAN, unlike the real metal; the moments lower that metal by about 8 meV per Sr atom), solid Hg and hcp Tl.", "The relaxed crystal is itself among the listed phases, one from Alexandria.", "No lower state came from starting with parallel or opposed spins. The first, coarse run had moments, which died in the relaxation."]}, "run_times": {"relaxation_and_ground_state": ["The learned potential PET-MAD, first guess at the structure, which DFT may not use (8 atoms): 11 s on 4 vCPUs (AMD EPYC).", "Our DFT code, r²SCAN single point, 10 runs: from 7 s (8 atoms, 144 k-points, light settings) to 89 s (16 atoms, 72 k-points, spin-polarised, light settings) on 4 vCPUs (Intel Xeon), summing to 5.4 min.", "Our DFT code, r²SCAN single point (16 atoms, 72 k-points, spin-polarised, light settings): 9 s on 16 vCPUs (Intel Xeon).", "Our DFT code, r²SCAN relaxation, 2 runs (8 atoms, 147 k-points, spin-polarised, 4 steps): 13 to 17 s each on 16 vCPUs (Intel Xeon).", "Our DFT code, r²SCAN single point with band energies (8 atoms, 200 k-points, bands at 87 k-points): 12 s on 16 vCPUs (Intel Xeon).", "Our DFT code, r²SCAN single point with density of states (8 atoms, 75 k-points, 600-point k-mesh for the density of states): 23 s on 4 vCPUs (Intel Xeon).", "Our DFT code, r²SCAN+SOC single point with density of states (8 atoms, 75 k-points, 600-point k-mesh for the density of states): 22 s on 16 vCPUs (Intel Xeon).", "Together these used 43 vCPU-minutes."]}}